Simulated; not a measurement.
{"step": "HCl* → Cl* + H*", "covered_by": "Cl*, 7 in the cell, or 7.7 a nm²", "face": "CoAl(110)", "about": "Part of a network of reactions for the thermal atomic layer deposition of CoAl on itself. The slab was cut from the crystal at rev-vdW-DF2's lattice (a = 2.839 Å), and is 6.2 Å thick, with its lowest 50% of atoms held and Al and Co outermost. It's the face that NiAl and RhAl have lowest in rev-vdW-DF2, and its surface energy is 5% above that of CoAl's own lowest, (210), at the middle of the film's range of chemical potentials. In rev-vdW-DF2's tests of this slab with Cl, CO and an adatom, a finer k-mesh than the energies' moved an energy of adsorption by up to 0.02 eV (0.8%), a wider cell (where the site was the same) by 0.006 eV (0.3%), and more held layers by 0.04 eV (1.9%), where the percentages are of those energies' mean size. The clean slab has no moment in rev-vdW-DF2, but r²SCAN+rVV10 has a magnetic state that is 41 meV an atom lower, which isn't used.", "method": "Plane-wave PAW DFT in our DFT code. rev-vdW-DF2 made the structures and vibrations, from starts that learned potentials proposed, and r²SCAN+rVV10, optB88-vdW and RPBE are single points on those structures. optB88-vdW is close kin to rev-vdW-DF2, so their agreement shows little. RPBE has no dispersion, so it binds large fragments too weakly, to the slab and to each other. A star marks what is adsorbed. Energies are electronic, with no zero-point energy unless they say so. PET-MAD ran with D3 dispersion. The slab is Al32Co32, with its lowest 32 atoms held, in a cell of 0.91 nm² by 22.5 Å, with a dipole correction. Its k-mesh is 2×2 shifted for structures and 3×3 shifted for energies, which are extrapolated from a Gaussian smearing of 0.2 eV. Each energy had a search for lower electronic states. rev-vdW-DF2's also tested for a magnet, and the other methods have spin only where it found one. In a bond or a structure the slab's atoms are marked (s) and the layer's (l), and z is from the slab's highest atom under the layer alone. Atoms count as bonded within 1.22 times the sum of their covalent radii plus 0.1 Å, and hollows of different stacking aren't told apart. Wavenumbers are with the slab held still, so by the reduced mass the stretch of a bond to one of its atoms is too low, by up to about half where that atom is much the lighter. The layer is held still too, so the stretch of a heavy atom's bond to one of its light atoms can be several times too low. The layer's copies are spectators, and whatever the equation names is added to them. Every structure has that same count, which stay whole on the slab but are arranged anew, and its energy is taken against the layer alone, as its own search arranged it, which needn't be the lowest way. What is added can squeeze the spectators into the rest of a small cell, which can cost more than on a wide face at this coverage. Only a metal atom that is added, bare or in a complex, may bond to spectators, and not if one of its ligands is their like. Any other bond to one counts as another species, and so as another step. Whether such a layer would form, or last at a process's temperature, isn't tested here. Each reactant and product is at its lowest found, in a cell of its own with the whole layer.", "the_layer_alone_in_rev-vdW-DF2": {"copies_by_their_bonds": {"Cl to 2 Al and 1 Co": 6, "Cl to 1 Al and 2 Co": 1}}, "search": "The learned potential PET-MAD began 18 scans and 40 guesses with the bonds half made, tried tops in 64 further arrangements of the spectators, and refined the lowest. DFT tried 1 of its lowest paths, and a lower one may exist. Moves between sites, of the spectators too, are taken to be faster than the step.", "known_errors": ["Against 15 barriers of small molecules on Ru, Rh, Ir and NiAl, derived from measurements (three are those of functionals that match molecular beams, one of them RPBE), the mean absolute error was 0.41 eV (46% of the mean size) in rev-vdW-DF2, 0.50 (55%) in r²SCAN+rVV10, 0.35 (39%) in optB88-vdW and 0.16 (18%) in RPBE. On average rev-vdW-DF2 put the 7 from the gas 0.56 eV (77%) too low, the 5 splittings on the surface 0.29 eV (31%) too low and the 3 recombinations 0.28 eV (22%) too high. In rev-vdW-DF2, 29 differences between them of over 0.2 eV (0.87 on average) were 58% off, and 86% had the right sign. So rev-vdW-DF2 missed our pass mark (0.2 eV and 25%, with differences under 50% off and 85% right in sign). RPBE met it. Trends between faces are barely tested. No measured case had a halogen, a precursor or a large ligand, or was on Mo or a silicide.", "That check is of clean faces. Among spectators only two values were checked, water's binding among O on Ru and CO's barrier to burning among O on Rh (with 0.44 of a layer, against the measured 0.5), and the mean absolute error was 0.18 eV (20% of the mean size) in rev-vdW-DF2, 0.33 (37%) in r²SCAN+rVV10, 0.18 (21%) in optB88-vdW and 0.27 (30%) in RPBE. These are too few for a pass.", "A lower arrangement may exist. A fragment that is no step's reactant has seldom had such a start.", "Of 161 random states and tops on covered faces, a search twice as long from another seed found one lower by over 0.1 eV for 29 (18%), by 1.12 eV at most, and only a higher one for 25. It found one for 1 of the 2 that had none.", "In 14 random cases with no spin in the narrower cells, VASP's r²SCAN+rVV10 gave the saddles' heights over their two ends within 0.008 eV of this program's on average (1.0% of their mean size), and 0.04 eV at worst."], "outcome": "The top is a saddle that was converged on DFT's forces, with a negative curvature along its mode. DFT relaxations from its two sides gave the structures before and after it. Those could stop at 0.05 eV/Å, so either may be a shelf and no true minimum. The saddle's mode hardly changes the reacting Cl–H distance, so it's mainly another motion, such as a turn, a slide or an approach to the slab.", "top_above_the_reactants_eV": {"covered": {"rev-vdW-DF2": 0.31, "r²SCAN+rVV10": 0.36, "optB88-vdW": 0.3, "RPBE": 0.59, "range": "0.29 eV, 74% of their mean size (0.06 eV without RPBE)"}, "clean": {"rev-vdW-DF2": 0.02, "r²SCAN+rVV10": -0.07, "optB88-vdW": 0.06, "RPBE": 0.22}}, "top_above_the_free_molecule_eV": {"covered": {"rev-vdW-DF2": 0.1, "r²SCAN+rVV10": 0.13, "optB88-vdW": 0.04, "RPBE": 0.7, "range": "0.66 eV, 272% of their mean size (0.09 eV without RPBE)", "signs": "agree"}, "clean": {"rev-vdW-DF2": -0.24, "r²SCAN+rVV10": -0.33, "optB88-vdW": -0.23, "RPBE": 0.21}}, "top_above_the_products_eV": {"covered": {"rev-vdW-DF2": 1.5, "r²SCAN+rVV10": 1.72, "optB88-vdW": 1.48, "RPBE": 1.3, "range": "0.42 eV, 28% of their mean size (0.24 eV without RPBE)"}, "clean": {"rev-vdW-DF2": 2.03, "r²SCAN+rVV10": 2.24, "optB88-vdW": 2.0, "RPBE": 1.85}}, "reaction_energy_eV": {"covered": {"rev-vdW-DF2": -1.19, "r²SCAN+rVV10": -1.36, "optB88-vdW": -1.18, "RPBE": -0.7, "range": "0.66 eV, 60% of their mean size (0.18 eV without RPBE)", "signs": "agree"}, "clean": {"rev-vdW-DF2": -2.02, "r²SCAN+rVV10": -2.31, "optB88-vdW": -1.94, "RPBE": -1.63}}, "rise_of_the_top_from_the_clean_face_eV": {"rev-vdW-DF2": 0.34, "r²SCAN+rVV10": 0.47, "optB88-vdW": 0.26, "RPBE": 0.49, "range": "0.23 eV, 59% of their mean size (0.21 eV without RPBE)", "signs": "agree"}, "rates": {"about": "By transition-state theory, at kT/h over the highest in free energy of the top and the two sides, with no tunnelling, diffusion or count of equivalent paths. Where two fragments meet, a constant is per site, and is to be multiplied by both coverages. The adsorbate's atoms vibrate harmonically on a rigid slab, with imaginary modes and those under 50 cm⁻¹ raised to that, which understates the entropy of what is loosely bound. They leave out the layer's own vibrations and the entropy of its arrangements.", "°C": [200, 300, 400], "forward": {"rev-vdW-DF2_zero_point_change_to_the_top_eV": -0.04, "rev-vdW-DF2_prefactor_over_the_top_at_300_°C_per_s": "8.8e+11", "log10_rate_constant_per_s": {"rev-vdW-DF2": [9.0, 9.5, 9.9], "r²SCAN+rVV10": [8.5, 9.1, 9.5], "optB88-vdW": [9.2, 9.7, 10.0], "RPBE": [6.0, 7.0, 7.8], "range": [3.2, 2.7, 2.2], "range_without_RPBE": [0.7, 0.6, 0.5]}}, "backward": {"rev-vdW-DF2_zero_point_change_to_the_top_eV": -0.05, "rev-vdW-DF2_prefactor_over_the_top_at_300_°C_per_s": "6.1e+13", "log10_rate_constant_per_s": {"rev-vdW-DF2": [-1.7, 1.1, 3.0], "r²SCAN+rVV10": [-4.1, -0.9, 1.3], "optB88-vdW": [-1.6, 1.2, 3.2], "RPBE": [0.4, 2.8, 4.5], "range": [4.5, 3.7, 3.2], "range_without_RPBE": [2.5, 2.1, 1.9]}}, "from_the_gas": {"about": "Of an ideal gas that is trapped at every collision, and then either leaves or takes this step, on 15 sites a nm². It assumes a free way to where the path begins, which may be a ready hole in the layer, so the real chance may be orders of magnitude lower.", "collisions_per_site_and_s_at_10_Pa": [13000.0, 12000.0, 11000.0], "log10_chance_per_collision_if_the_way_in_is_free": {"rev-vdW-DF2": [-3.1, -2.8, -2.5], "r²SCAN+rVV10": [-3.4, -3.0, -2.8], "optB88-vdW": [-2.4, -2.2, -2.1], "RPBE": [-9.4, -8.0, -7.0], "range": [7.0, 5.8, 4.9], "range_without_RPBE": [1.0, 0.8, 0.7]}}}, "in_rev-vdW-DF2": {"apart": {"HCl*": "it lies clear of the slab", "Cl*": "Cl to 2 Al and 1 Co", "H*": "H to 1 Al and 2 Co"}, "along_the_path": {"before": {"eV_against_the_top_on_the_structures_mesh": -0.22, "parting_Cl1–H2_Å": 1.35, "bonded": "Cl to 1 Co"}, "top": {"eV_against_the_top_on_the_structures_mesh": 0.0, "parting_Cl1–H2_Å": 1.34, "bonded": "no bond to the slab"}, "after": {"eV_against_the_top_on_the_structures_mesh": -1.17, "parting_Cl1–H2_Å": 2.5, "bonded": "Cl to 2 Al and 1 Co; H to 2 Al and 1 Co"}}, "at_the_top": {"bonds_to_the_slab_Å": "none, and the nearest contact is 2.15 Å", "own_bonds_Å": {"Cl1–H2": 1.34}, "bader_charge_e": -0.05, "bader_charges_e": {"Cl1": -0.29, "H2": 0.24}, "work_function_eV": {"the_layer_alone": 5.37, "with_it": 5.38}, "wavenumbers_cm-1": "122i 78 94 126 258 2214", "to_the_nearest_spectators_Å": ["H2–Cl(l) 2.72", "Cl1–Cl(l) 3.44", "Cl1–Cl(l) 3.44"], "structure_Å": "Cl1 0.00 0.00 2.67; H2 0.86 -0.60 1.84; Cl(l) 3.08 -2.18 1.78; Cl(l) -0.30 -3.31 1.79; Cl(l) 3.02 1.39 1.79"}}, "notes": ["On the clean face, the saddle's mode hardly changes the reacting Cl–H distance, so it's mainly another motion, such as a turn, a slide or an approach to the slab.", "Where a top lies below the reactants or the products, the barrier is only the rise to the higher of those.", "In RPBE the reactant lies above the free molecule at this structure, so barriers and rates from that state mean little there."], "doubts": ["The barrier to getting through the layer from the gas has no estimate here, and may be what limits this step."], "run_times": ["a search for a fragment's layers with the learned potential PET-MAD (80 atoms): 1,915 s on 16 vCPUs (AMD EPYC).", "anneals by molecular dynamics, and relaxations with a learned potential, and not DFT (71 atoms): 99 s on one shared H100.", "relaxations with a learned potential, and not DFT (71 atoms): 1 s on one shared H100.", "rev-vdW-DF2 relaxation of a slab in our DFT code, 4 runs (71 atoms): 44 to 106 s each on 16 vCPUs (AMD EPYC).", "rev-vdW-DF2 single point on a slab in our DFT code, with a search for lower electronic states, 3 runs (71 to 73 atoms): 15 to 2,071 s each on 16 vCPUs (AMD EPYC, Intel Xeon).", "a search for a fragment's poses with the learned potential PET-MAD (66 atoms): 126 s on 16 vCPUs (AMD EPYC).", "a search for a step's saddles with the learned potential PET-MAD, 2 runs (66 to 73 atoms): 1,102 to 1,832 s each on 16 vCPUs (AMD EPYC, Intel Xeon).", "a search for a fragment's poses among spectators with the learned potential PET-MAD (73 atoms): 401 s on 16 vCPUs (Intel Xeon).", "rev-vdW-DF2 search for a saddle and its ends in our DFT code, with the learned potential PET-MAD choosing the steps (73 atoms): 417 s on 16 vCPUs (Intel Xeon).", "r²SCAN+rVV10 single point on a slab in our DFT code, with a search for lower electronic states, 2 runs (71 to 73 atoms): 97 to 179 s each on 16 vCPUs (AMD EPYC, Intel Xeon).", "optB88-vdW single point on a slab in our DFT code, with a search for lower electronic states, 2 runs (71 to 73 atoms): 27 to 42 s each on 16 vCPUs (AMD EPYC).", "RPBE single point on a slab in our DFT code, with a search for lower electronic states, 2 runs (71 to 73 atoms): 21 to 35 s each on 16 vCPUs (AMD EPYC).", "rev-vdW-DF2 force constants of an adsorbate by finite differences in our DFT code (73 atoms): 288 s on 16 vCPUs (Intel Xeon)."]}